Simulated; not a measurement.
{"material": "amorphous SnTiO₄ on GaN", "family": "amorphous insulators on GaN and silicon carbide", "design": {"channel": "GaN", "host": "Ti", "guest": "Sn", "share": 0.5, "nitrogen": 0}, "what": "one periodic stack of amorphous SnTiO₄ and GaN(0001), with two interfaces", "formula": "Ga120Sn19Ti19H18N120O85", "method": "Quenched from the melt with the learned potential PET-MAD, and partly relaxed in r²SCAN with the channel's inner planes held. The barriers use this stack's line-up, HSE06 edges for the channel, and dielectric-dependent PBE0 edges for the vibrating glass. The channel is two mirrored halves, whose backs are capped with hydrogen and face each other across a gap.", "check_against_measurements": {"summary": "Barriers for holes were compared with 18 photoemission values from three groups, mostly of simple oxides on GaN. A change of insulator within one group's values was 0.63 eV off, against 1.03 eV for predicting no change, but among the metal oxides alone it was hardly better than predicting no change. Barriers for electrons failed the same check (1.6 eV off, no better than no change), and oxynitrides, the interface's own dipole and the other properties are unchecked.", "properties": {"barrier for holes": {"bar": "missed, with an error in a change of 0.63 eV, where 0.5 was allowed and predicting no change gives 1.03", "least_change_taken_as_resolved": "0.65 eV"}}, "failed": {"barrier for electrons": "an error in a change of 1.63 eV, against a bar of 0.50 and 1.60 for predicting no change"}}, "known_limit": "Against 12 measured cases on GaN and SiC, ten of this method's conduction edges were within about 0.8 eV, as often high as low. MgO's was about 3 eV too low, and that of an oxide of Al and Ti 1.5 eV too high. So a change in the barrier for electrons between insulators was no better than predicting none.", "caveats": ["By our own rule, a cell is partly crystallised if its cations' strongest Bragg peak is over half a perfect crystal's. Glassy ones have 0.15 to 0.4 of it, and some lie between.", "The hybrid's gaps of these glasses can miss those of real films by about 2 eV either way. Silica's is 9.9 eV against a measured 8.9 (Afanas'ev and Stesmans, 2000), and MgO's barriers on GaN are 2.3 eV for holes and 0.1 for electrons, against a measured 1.2 and 2.8 (Supardan and colleagues, 2019)."], "against_photoemission": "This very pair wasn't compared. In the check's TiO₂ on GaN, the insulator's conduction edge over the channel's valence edge is 0.53 eV above one group's measured value, and the barrier for holes is 0.34 eV above one group's measured value. This design may miss by another amount.", "quench_ps": 13.8, "partly_crystallised": false, "strongest_bragg_peak_of_the_cations": 0.391, "barriers_ev": {"electrons": -0.105, "holes": 1.434}, "r2scan_gap_at_one_k_point_ev": 1.925, "largest_force_left_ev_angstrom": 0.107, "structure_from_learned_potential": {"lattice_angstrom": [[9.567, 5.524, 0.0], [-9.567, 5.524, 0.0], [0.0, 0.0, 47.509]], "sites_fractional": [["Ga", 0.0054, 0.5065, 0.5917], ["Ga", 0.169, 0.8369, 0.5904], ["Ga", 0.0037, 0.003, 0.5902], ["Ga", 0.1724, 0.3413, 0.5904], ["Ga", 0.3359, 0.6703, 0.5907], ["Ga", 0.3357, 0.1714, 0.5911], ["Ga", 0.5031, 0.5038, 0.5906], ["Ga", 0.6699, 0.8393, 0.5911], ["Ga", 0.5039, 0.0031, 0.5917], ["Ga", 0.6736, 0.3422, 0.5921], ["Ga", 0.8355, 0.6714, 0.5907], ["Ga", 0.8365, 0.1721, 0.5887], ["N", 0.1695, 0.6711, 0.5769], ["N", 0.3383, 0.0053, 0.5778], ["N", 0.1688, 0.1711, 0.5773], ["N", 0.3395, 0.5069, 0.5763], ["N", 0.5033, 0.8375, 0.5774], ["N", 0.5037, 0.3358, 0.5776], ["N", 0.6681, 0.672, 0.5772], ["N", 0.8377, 0.0045, 0.5769], ["N", 0.6667, 0.1715, 0.5774], ["N", 0.8396, 0.5069, 0.5771], ["N", 0.0026, 0.8361, 0.5768], ["N", 0.0041, 0.3389, 0.5772], ["Ga", 0.1667, 0.6669, 0.5361], ["Ga", 0.3344, 0.0009, 0.5364], ["Ga", 0.167, 0.1673, 0.5362], ["Ga", 0.3345, 0.5012, 0.5358], ["Ga", 0.5004, 0.8337, 0.5363], ["Ga", 0.5007, 0.3335, 0.5364], ["Ga", 0.6666, 0.6673, 0.5362], ["Ga", 0.8339, 0.0002, 0.5359], ["Ga", 0.6657, 0.1674, 0.5363], ["Ga", 0.8344, 0.5009, 0.5363], ["Ga", 0.0002, 0.8332, 0.536], ["Ga", 0.0011, 0.3347, 0.5361], ["N", 0.0, 0.5, 0.5224], ["N", 0.1667, 0.8333, 0.5224], ["N", 0.0, 0.0, 0.5224], ["N", 0.1667, 0.3333, 0.5224], ["N", 0.3333, 0.6667, 0.5224], ["N", 0.3333, 0.1667, 0.5224], ["N", 0.5, 0.5, 0.5224], ["N", 0.6667, 0.8333, 0.5224], ["N", 0.5, 0.0, 0.5224], ["N", 0.6667, 0.3333, 0.5224], ["N", 0.8333, 0.6667, 0.5224], ["N", 0.8333, 0.1667, 0.5224], ["Ga", 0.0, 0.5, 0.4812], ["Ga", 0.1667, 0.8333, 0.4812], ["Ga", 0.0, 0.0, 0.4812], ["Ga", 0.1667, 0.3333, 0.4812], ["Ga", 0.3333, 0.6667, 0.4812], ["Ga", 0.3333, 0.1667, 0.4812], ["Ga", 0.5, 0.5, 0.4812], ["Ga", 0.6667, 0.8333, 0.4812], ["Ga", 0.5, 0.0, 0.4812], ["Ga", 0.6667, 0.3333, 0.4812], ["Ga", 0.8333, 0.6667, 0.4812], ["Ga", 0.8333, 0.1667, 0.4812], ["N", 0.1667, 0.6667, 0.4678], ["N", 0.3333, 1.0, 0.4678], ["N", 0.1667, 0.1667, 0.4678], ["N", 0.3333, 0.5, 0.4678], ["N", 0.5, 0.8333, 0.4678], ["N", 0.5, 0.3333, 0.4678], ["N", 0.6667, 0.6667, 0.4678], ["N", 0.8333, 1.0, 0.4678], ["N", 0.6667, 0.1667, 0.4678], ["N", 0.8333, 0.5, 0.4678], ["N", 0.0, 0.8333, 0.4678], ["N", 1.0, 0.3333, 0.4678], ["Ga", 0.1667, 0.6667, 0.4266], ["Ga", 0.3333, 1.0, 0.4266], ["Ga", 0.1667, 0.1667, 0.4266], ["Ga", 0.3333, 0.5, 0.4266], ["Ga", 0.5, 0.8333, 0.4266], ["Ga", 0.5, 0.3333, 0.4266], ["Ga", 0.6667, 0.6667, 0.4266], ["Ga", 0.8333, 1.0, 0.4266], ["Ga", 0.6667, 0.1667, 0.4266], ["Ga", 0.8333, 0.5, 0.4266], ["Ga", 0.0, 0.8333, 0.4266], ["Ga", 1.0, 0.3333, 0.4266], ["N", 0.0, 0.5, 0.4131], ["N", 0.1667, 0.8333, 0.4131], ["N", 0.0, 0.0, 0.4131], ["N", 0.1667, 0.3333, 0.4131], ["N", 0.3333, 0.6667, 0.4131], ["N", 0.3333, 0.1667, 0.4131], ["N", 0.5, 0.5, 0.4131], ["N", 0.6667, 0.8333, 0.4131], ["N", 0.5, 0.0, 0.4131], ["N", 0.6667, 0.3333, 0.4131], ["N", 0.8333, 0.6667, 0.4131], ["N", 0.8333, 0.1667, 0.4131], ["Ga", 0.0, 0.5, 0.3719], ["Ga", 0.1667, 0.8333, 0.3719], ["Ga", 0.0, 0.0, 0.3719], ["Ga", 0.1667, 0.3333, 0.3719], ["Ga", 0.3333, 0.6667, 0.3719], ["Ga", 0.3333, 0.1667, 0.3719], ["Ga", 0.5, 0.5, 0.3719], ["Ga", 0.6667, 0.8333, 0.3719], ["Ga", 0.5, 0.0, 0.3719], ["Ga", 0.6667, 0.3333, 0.3719], ["Ga", 0.8333, 0.6667, 0.3719], ["Ga", 0.8333, 0.1667, 0.3719], ["N", 0.1667, 0.6667, 0.3584], ["N", 0.3333, 1.0, 0.3584], ["N", 0.1667, 0.1667, 0.3584], ["N", 0.3333, 0.5, 0.3584], ["N", 0.5, 0.8333, 0.3584], ["N", 0.5, 0.3333, 0.3584], ["N", 0.6667, 0.6667, 0.3584], ["N", 0.8333, 1.0, 0.3584], ["N", 0.6667, 0.1667, 0.3584], ["N", 0.8333, 0.5, 0.3584], ["N", 0.0, 0.8333, 0.3584], ["N", 1.0, 0.3333, 0.3584], ["H", 0.3333, 1.0, 0.337], ["H", 0.1667, 0.1667, 0.337], ["H", 0.3333, 0.5, 0.337], ["H", 0.5, 0.8333, 0.337], ["H", 0.6667, 0.6667, 0.337], ["H", 0.6667, 0.1667, 0.337], ["H", 0.8333, 0.5, 0.337], ["H", 0.0, 0.8333, 0.337], ["H", 1.0, 0.3333, 0.337], ["Ga", 0.0058, 0.5038, 0.9993], ["Ga", 0.1677, 0.8355, 0.0015], ["Ga", 0.9994, 0.9995, 0.0005], ["Ga", 0.1672, 0.3351, 0.9973], ["Ga", 0.3359, 0.672, 0.0031], ["Ga", 0.3346, 0.1643, 0.9978], ["Ga", 0.499, 0.5014, 0.9981], ["Ga", 0.6678, 0.8343, 0.9977], ["Ga", 0.5032, 0.0023, 0.9991], ["Ga", 0.6714, 0.334, 0.9987], ["Ga", 0.8332, 0.6646, 0.999], ["Ga", 0.8351, 0.165, 0.0007], ["N", 0.1673, 0.6687, 0.0146], ["N", 0.3369, 0.0, 0.0136], ["N", 0.1683, 0.1677, 0.0121], ["N", 0.3323, 0.5005, 0.0134], ["N", 0.5062, 0.8391, 0.014], ["N", 0.5029, 0.3344, 0.0114], ["N", 0.6683, 0.6675, 0.0124], ["N", 0.8327, 0.9985, 0.0138], ["N", 0.6694, 0.1687, 0.0135], ["N", 0.8359, 0.5002, 0.0129], ["N", 0.9985, 0.8322, 0.0137], ["N", 0.0007, 0.3342, 0.0127], ["Ga", 0.1663, 0.6667, 0.0551], ["Ga", 0.3345, 0.0004, 0.0543], ["Ga", 0.1673, 0.1672, 0.0536], ["Ga", 0.3331, 0.4992, 0.0542], ["Ga", 0.5021, 0.8353, 0.0546], ["Ga", 0.5005, 0.3335, 0.0533], ["Ga", 0.6669, 0.6671, 0.0536], ["Ga", 0.8326, 0.9991, 0.0545], ["Ga", 0.667, 0.1671, 0.0543], ["Ga", 0.8337, 0.5, 0.054], ["Ga", 0.9993, 0.8329, 0.0546], ["Ga", 0.0007, 0.3337, 0.0539], ["N", 0.0, 0.5, 0.0681], ["N", 0.1667, 0.8333, 0.0681], ["N", 0.0, 0.0, 0.0681], ["N", 0.1667, 0.3333, 0.0681], ["N", 0.3333, 0.6667, 0.0681], ["N", 0.3333, 0.1667, 0.0681], ["N", 0.5, 0.5, 0.0681], ["N", 0.6667, 0.8333, 0.0681], ["N", 0.5, 0.0, 0.0681], ["N", 0.6667, 0.3333, 0.0681], ["N", 0.8333, 0.6667, 0.0681], ["N", 0.8333, 0.1667, 0.0681], ["Ga", 0.0, 0.5, 0.1093], ["Ga", 0.1667, 0.8333, 0.1093], ["Ga", 0.0, 0.0, 0.1093], ["Ga", 0.1667, 0.3333, 0.1093], ["Ga", 0.3333, 0.6667, 0.1093], ["Ga", 0.3333, 0.1667, 0.1093], ["Ga", 0.5, 0.5, 0.1093], ["Ga", 0.6667, 0.8333, 0.1093], ["Ga", 0.5, 0.0, 0.1093], ["Ga", 0.6667, 0.3333, 0.1093], ["Ga", 0.8333, 0.6667, 0.1093], ["Ga", 0.8333, 0.1667, 0.1093], ["N", 0.1667, 0.6667, 0.1228], ["N", 0.3333, 1.0, 0.1228], ["N", 0.1667, 0.1667, 0.1228], ["N", 0.3333, 0.5, 0.1228], ["N", 0.5, 0.8333, 0.1228], ["N", 0.5, 0.3333, 0.1228], ["N", 0.6667, 0.6667, 0.1228], ["N", 0.8333, 1.0, 0.1228], ["N", 0.6667, 0.1667, 0.1228], ["N", 0.8333, 0.5, 0.1228], ["N", 0.0, 0.8333, 0.1228], ["N", 1.0, 0.3333, 0.1228], ["Ga", 0.1667, 0.6667, 0.164], ["Ga", 0.3333, 1.0, 0.164], ["Ga", 0.1667, 0.1667, 0.164], ["Ga", 0.3333, 0.5, 0.164], ["Ga", 0.5, 0.8333, 0.164], ["Ga", 0.5, 0.3333, 0.164], ["Ga", 0.6667, 0.6667, 0.164], ["Ga", 0.8333, 1.0, 0.164], ["Ga", 0.6667, 0.1667, 0.164], ["Ga", 0.8333, 0.5, 0.164], ["Ga", 0.0, 0.8333, 0.164], ["Ga", 1.0, 0.3333, 0.164], ["N", 0.0, 0.5, 0.1775], ["N", 0.1667, 0.8333, 0.1775], ["N", 0.0, 0.0, 0.1775], ["N", 0.1667, 0.3333, 0.1775], ["N", 0.3333, 0.6667, 0.1775], ["N", 0.3333, 0.1667, 0.1775], ["N", 0.5, 0.5, 0.1775], ["N", 0.6667, 0.8333, 0.1775], ["N", 0.5, 0.0, 0.1775], ["N", 0.6667, 0.3333, 0.1775], ["N", 0.8333, 0.6667, 0.1775], ["N", 0.8333, 0.1667, 0.1775], ["Ga", 0.0, 0.5, 0.2187], ["Ga", 0.1667, 0.8333, 0.2187], ["Ga", 0.0, 0.0, 0.2187], ["Ga", 0.1667, 0.3333, 0.2187], ["Ga", 0.3333, 0.6667, 0.2187], ["Ga", 0.3333, 0.1667, 0.2187], ["Ga", 0.5, 0.5, 0.2187], ["Ga", 0.6667, 0.8333, 0.2187], ["Ga", 0.5, 0.0, 0.2187], ["Ga", 0.6667, 0.3333, 0.2187], ["Ga", 0.8333, 0.6667, 0.2187], ["Ga", 0.8333, 0.1667, 0.2187], ["N", 0.1667, 0.6667, 0.2321], ["N", 0.3333, 1.0, 0.2321], ["N", 0.1667, 0.1667, 0.2321], ["N", 0.3333, 0.5, 0.2321], ["N", 0.5, 0.8333, 0.2321], ["N", 0.5, 0.3333, 0.2321], ["N", 0.6667, 0.6667, 0.2321], ["N", 0.8333, 1.0, 0.2321], ["N", 0.6667, 0.1667, 0.2321], ["N", 0.8333, 0.5, 0.2321], ["N", 0.0, 0.8333, 0.2321], ["N", 1.0, 0.3333, 0.2321], ["H", 0.3333, 1.0, 0.2536], ["H", 0.1667, 0.1667, 0.2536], ["H", 0.3333, 0.5, 0.2536], ["H", 0.5, 0.8333, 0.2536], ["H", 0.6667, 0.6667, 0.2536], ["H", 0.6667, 0.1667, 0.2536], ["H", 0.8333, 0.5, 0.2536], ["H", 0.0, 0.8333, 0.2536], ["H", 1.0, 0.3333, 0.2536], ["O", 0.962, 0.7216, 0.7376], ["Ti", 0.3305, 0.471, 0.7308], ["O", 0.5587, 0.6703, 0.9056], ["Ti", 0.7095, 0.6664, 0.8957], ["O", 0.3341, 0.1331, 0.9608], ["O", 0.9968, 0.5088, 0.7078], ["O", 0.8386, 0.83, 0.9138], ["O", 0.3655, 0.3272, 0.7254], ["O", 0.1538, 0.8333, 0.9626], ["O", 0.8039, 0.5103, 0.6776], ["Ti", 0.5246, 0.3415, 0.7143], ["O", 0.4879, 0.5145, 0.9604], ["O", 0.5366, 0.779, 0.7674], ["O", 0.7041, 0.198, 0.6711], ["O", 0.3752, 0.6487, 0.8659], ["O", 0.3229, 0.6805, 0.6291], ["Ti", 0.8433, 0.3706, 0.7952], ["O", 0.7112, 0.3893, 0.6296], ["O", 0.6942, 0.8807, 0.6297], ["O", 0.185, 0.8592, 0.629], ["O", 0.4661, 0.1433, 0.7189], ["Sn", 0.859, 0.3838, 0.6557], ["Ti", 0.8518, 0.009, 0.9355], ["O", 0.7116, 0.0297, 0.914], ["Sn", 0.472, 0.6637, 0.9424], ["O", 0.3538, 0.7223, 0.9653], ["Ti", 0.6958, 0.1097, 0.8814], ["Sn", 0.6362, 0.9602, 0.7906], ["Ti", 0.6876, 0.1608, 0.9408], ["Sn", 0.8581, 0.4949, 0.9344], ["O", 0.9922, 0.8815, 0.6809], ["O", 0.6966, 0.3349, 0.7239], ["Sn", 0.4361, 0.813, 0.8408], ["O", 0.8245, 0.1362, 0.9613], ["Sn", 0.0286, 0.4178, 0.7397], ["O", 0.1972, 0.3886, 0.8265], ["Sn", 0.8444, 0.5377, 0.7225], ["O", 0.4781, 0.97, 0.8116], ["O", 0.8437, 0.0342, 0.6722], ["O", 0.0156, 0.6734, 0.9164], ["O", 0.6962, 0.3875, 0.8031], ["O", 0.0157, 0.3415, 0.6689], ["Ti", 0.6755, 0.5345, 0.6543], ["Ti", 0.0238, 0.333, 0.8475], ["O", 0.8572, 0.1851, 0.8581], ["O", 0.4499, 0.4186, 0.8744], ["O", 0.6574, 0.0292, 0.7457], ["O", 0.9091, 0.3567, 0.9168], ["Sn", 0.6555, 0.1456, 0.7117], ["O", 0.5114, 0.4854, 0.6291], ["O", 0.1635, 0.3356, 0.9595], ["O", 0.5124, 0.3731, 0.6764], ["O", 0.0234, 0.5079, 0.6307], ["O", 0.8438, 0.6491, 0.9595], ["Sn", 0.4909, 0.8309, 0.7286], ["Sn", 0.9917, 0.8264, 0.9384], ["O", 0.8119, 0.1782, 0.627], ["Sn", 0.3389, 0.3455, 0.653], ["O", 0.62, 0.8338, 0.8244], ["O", 0.2209, 0.5262, 0.7572], ["O", 0.2577, 0.567, 0.9217], ["Sn", 0.3164, 0.539, 0.7951], ["Ti", 0.3392, 0.0327, 0.7474], ["O", 0.5543, 0.9454, 0.6922], ["O", 0.4123, 0.1407, 0.7795], ["O", 0.7645, 0.8124, 0.7337], ["Sn", 0.5425, 0.1853, 0.8111], ["O", 0.652, 0.8312, 0.9587], ["Ti", 0.1994, 0.526, 0.6564], ["O", 0.3136, 0.4821, 0.6762], ["Sn", 0.335, 0.8481, 0.654], ["Sn", 0.1667, 0.0078, 0.6554], ["O", 0.7077, 0.4954, 0.9051], ["Sn", 0.1992, 0.704, 0.9376], ["Ti", 0.6465, 0.6786, 0.8236], ["O", 0.3023, 0.6937, 0.8114], ["O", 0.9664, 0.4281, 0.826], ["O", 0.4722, 0.6468, 0.7196], ["O", 0.8253, 0.9928, 0.7811], ["O", 0.6486, 0.5267, 0.7308], ["O", 0.9891, 0.1471, 0.918], ["O", 0.7149, 0.1716, 0.7976], ["O", 0.5405, 0.0502, 0.9606], ["O", 0.1718, 0.9994, 0.7385], ["O", 0.5457, 0.2354, 0.851], ["Ti", 0.699, 0.0424, 0.6509], ["O", 0.6893, 0.6793, 0.6737], ["O", 0.7066, 0.6759, 0.7884], ["Ti", 0.0177, 0.2053, 0.6914], ["O", 0.1434, 0.3819, 0.8789], ["O", 0.6458, 0.2156, 0.9034], ["O", 0.3053, 0.9822, 0.6764], ["O", 0.0044, 0.9831, 0.6292], ["O", 0.1376, 0.9806, 0.9165], ["O", 0.9628, 0.2703, 0.7702], ["Ti", 0.6325, 0.6664, 0.753], ["Ti", 0.5389, 0.3142, 0.8848], ["O", 0.3997, 0.1861, 0.903], ["O", 0.2408, 0.6781, 0.6777], ["O", 0.7181, 0.3333, 0.9595], ["O", 0.8669, 0.2146, 0.7174], ["O", 0.5133, 0.983, 0.6316], ["O", 0.4617, 0.5454, 0.8246], ["O", 0.9066, 0.4745, 0.7626], ["O", 0.8121, 0.6834, 0.6288], ["O", 0.5439, 0.9703, 0.8666], ["O", 0.1615, 0.1794, 0.6739], ["Sn", 0.9761, 0.891, 0.724], ["O", 0.954, 0.9597, 0.9625], ["Ti", 0.8738, 0.1036, 0.7512], ["Ti", 0.3333, 0.4739, 0.8603], ["Ti", 0.3093, 0.0376, 0.9285], ["O", 0.7292, 0.6846, 0.857], ["O", 0.9843, 0.0755, 0.7253], ["O", 0.3146, 0.1743, 0.6302], ["O", 0.4276, 0.5006, 0.766], ["Sn", 0.8329, 0.853, 0.6542], ["O", 0.2101, 0.3829, 0.6276], ["Sn", 0.0905, 0.3612, 0.9243], ["O", 0.0323, 0.5318, 0.9606], ["O", 0.3288, 0.8835, 0.9189], ["O", 0.3545, 0.8783, 0.7431], ["O", 0.1406, 0.3486, 0.7174]]}, "structure_after_r2scan": {"lattice_angstrom": [[9.567, 5.524, 0.0], [-9.567, 5.524, 0.0], [0.0, 0.0, 47.509]], "sites_fractional": [["Ga", 0.0032, 0.5037, 0.5919], ["Ga", 0.1666, 0.8341, 0.5904], ["Ga", 0.0013, 0.0005, 0.5902], ["Ga", 0.17, 0.3388, 0.5904], ["Ga", 0.3338, 0.6676, 0.5912], ["Ga", 0.3335, 0.1688, 0.5911], ["Ga", 0.501, 0.5012, 0.5908], ["Ga", 0.6673, 0.8365, 0.5906], ["Ga", 0.501, 0.0002, 0.5916], ["Ga", 0.6708, 0.3391, 0.5916], ["Ga", 0.8337, 0.6688, 0.5907], ["Ga", 0.834, 0.1697, 0.5889], ["N", 0.1676, 0.6684, 0.5773], ["N", 0.336, 0.0029, 0.578], ["N", 0.1668, 0.169, 0.5774], ["N", 0.3375, 0.5046, 0.5767], ["N", 0.5007, 0.8349, 0.5774], ["N", 0.5014, 0.3337, 0.5777], ["N", 0.6663, 0.6694, 0.5774], ["N", 0.8356, 0.0026, 0.5771], ["N", 0.6645, 0.1687, 0.5775], ["N", 0.8378, 0.5043, 0.5773], ["N", 0.0008, 0.834, 0.5769], ["N", 0.0017, 0.3365, 0.5773], ["Ga", 0.1665, 0.6666, 0.5362], ["Ga", 0.3341, 0.0007, 0.5364], ["Ga", 0.1667, 0.1672, 0.5361], ["Ga", 0.3344, 0.5012, 0.5359], ["Ga", 0.4999, 0.8333, 0.5362], ["Ga", 0.5004, 0.3333, 0.5364], ["Ga", 0.6664, 0.667, 0.5362], ["Ga", 0.8338, 0.0002, 0.5359], ["Ga", 0.6655, 0.167, 0.5362], ["Ga", 0.8344, 0.5008, 0.5363], ["Ga", 0.0, 0.833, 0.5359], ["Ga", 0.0007, 0.3344, 0.5361], ["N", 0.0, 0.5, 0.5224], ["N", 0.1667, 0.8333, 0.5224], ["N", 0.0, 0.0, 0.5224], ["N", 0.1667, 0.3333, 0.5224], ["N", 0.3333, 0.6667, 0.5224], ["N", 0.3333, 0.1667, 0.5224], ["N", 0.5, 0.5, 0.5224], ["N", 0.6667, 0.8333, 0.5224], ["N", 0.5, 0.0, 0.5224], ["N", 0.6667, 0.3333, 0.5224], ["N", 0.8333, 0.6667, 0.5224], ["N", 0.8333, 0.1667, 0.5224], ["Ga", 0.0, 0.5, 0.4812], ["Ga", 0.1667, 0.8333, 0.4812], ["Ga", 0.0, 0.0, 0.4812], ["Ga", 0.1667, 0.3333, 0.4812], ["Ga", 0.3333, 0.6667, 0.4812], ["Ga", 0.3333, 0.1667, 0.4812], ["Ga", 0.5, 0.5, 0.4812], ["Ga", 0.6667, 0.8333, 0.4812], ["Ga", 0.5, 0.0, 0.4812], ["Ga", 0.6667, 0.3333, 0.4812], ["Ga", 0.8333, 0.6667, 0.4812], ["Ga", 0.8333, 0.1667, 0.4812], ["N", 0.1667, 0.6667, 0.4678], ["N", 0.3333, 1.0, 0.4678], ["N", 0.1667, 0.1667, 0.4678], ["N", 0.3333, 0.5, 0.4678], ["N", 0.5, 0.8333, 0.4678], ["N", 0.5, 0.3333, 0.4678], ["N", 0.6667, 0.6667, 0.4678], ["N", 0.8333, 1.0, 0.4678], ["N", 0.6667, 0.1667, 0.4678], ["N", 0.8333, 0.5, 0.4678], ["N", 0.0, 0.8333, 0.4678], ["N", 1.0, 0.3333, 0.4678], ["Ga", 0.1667, 0.6667, 0.4266], ["Ga", 0.3333, 1.0, 0.4266], ["Ga", 0.1667, 0.1667, 0.4266], ["Ga", 0.3333, 0.5, 0.4266], ["Ga", 0.5, 0.8333, 0.4266], ["Ga", 0.5, 0.3333, 0.4266], ["Ga", 0.6667, 0.6667, 0.4266], ["Ga", 0.8333, 1.0, 0.4266], ["Ga", 0.6667, 0.1667, 0.4266], ["Ga", 0.8333, 0.5, 0.4266], ["Ga", 0.0, 0.8333, 0.4266], ["Ga", 1.0, 0.3333, 0.4266], ["N", 0.0, 0.5, 0.4131], ["N", 0.1667, 0.8333, 0.4131], ["N", 0.0, 0.0, 0.4131], ["N", 0.1667, 0.3333, 0.4131], ["N", 0.3333, 0.6667, 0.4131], ["N", 0.3333, 0.1667, 0.4131], ["N", 0.5, 0.5, 0.4131], ["N", 0.6667, 0.8333, 0.4131], ["N", 0.5, 0.0, 0.4131], ["N", 0.6667, 0.3333, 0.4131], ["N", 0.8333, 0.6667, 0.4131], ["N", 0.8333, 0.1667, 0.4131], ["Ga", 0.0, 0.5, 0.3719], ["Ga", 0.1667, 0.8333, 0.3719], ["Ga", 0.0, 0.0, 0.3719], ["Ga", 0.1667, 0.3333, 0.3719], ["Ga", 0.3333, 0.6667, 0.3719], ["Ga", 0.3333, 0.1667, 0.3719], ["Ga", 0.5, 0.5, 0.3719], ["Ga", 0.6667, 0.8333, 0.3719], ["Ga", 0.5, 0.0, 0.3719], ["Ga", 0.6667, 0.3333, 0.3719], ["Ga", 0.8333, 0.6667, 0.3719], ["Ga", 0.8333, 0.1667, 0.3719], ["N", 0.1667, 0.6667, 0.3584], ["N", 0.3333, 1.0, 0.3584], ["N", 0.1667, 0.1667, 0.3584], ["N", 0.3333, 0.5, 0.3584], ["N", 0.5, 0.8333, 0.3584], ["N", 0.5, 0.3333, 0.3584], ["N", 0.6667, 0.6667, 0.3584], ["N", 0.8333, 1.0, 0.3584], ["N", 0.6667, 0.1667, 0.3584], ["N", 0.8333, 0.5, 0.3584], ["N", 0.0, 0.8333, 0.3584], ["N", 1.0, 0.3333, 0.3584], ["H", 0.3333, 1.0, 0.337], ["H", 0.1667, 0.1667, 0.337], ["H", 0.3333, 0.5, 0.337], ["H", 0.5, 0.8333, 0.337], ["H", 0.6667, 0.6667, 0.337], ["H", 0.6667, 0.1667, 0.337], ["H", 0.8333, 0.5, 0.337], ["H", 0.0, 0.8333, 0.337], ["H", 1.0, 0.3333, 0.337], ["Ga", 0.0023, 0.5002, 1.0], ["Ga", 0.1646, 0.8325, 0.0014], ["Ga", 0.9957, 0.9953, 0.0002], ["Ga", 0.1638, 0.3314, 0.9977], ["Ga", 0.3329, 0.6685, 0.0033], ["Ga", 0.3307, 0.1608, 0.9981], ["Ga", 0.4956, 0.4972, 0.9988], ["Ga", 0.6642, 0.8299, 0.9981], ["Ga", 0.5, 0.9995, 0.9995], ["Ga", 0.6684, 0.3303, 0.9992], ["Ga", 0.8302, 0.6608, 0.9995], ["Ga", 0.832, 0.1611, 0.0008], ["N", 0.1649, 0.6662, 0.0146], ["N", 0.3338, 0.9969, 0.0137], ["N", 0.1648, 0.1639, 0.0121], ["N", 0.3291, 0.4973, 0.0135], ["N", 0.5032, 0.8359, 0.0139], ["N", 0.4997, 0.3304, 0.0115], ["N", 0.6654, 0.664, 0.0126], ["N", 0.8299, 0.9949, 0.0137], ["N", 0.6671, 0.1654, 0.0136], ["N", 0.8329, 0.4968, 0.0131], ["N", 0.996, 0.8292, 0.0136], ["N", 0.9974, 0.3308, 0.0128], ["Ga", 0.1661, 0.6667, 0.0552], ["Ga", 0.3339, 1.0, 0.0545], ["Ga", 0.1667, 0.1667, 0.0537], ["Ga", 0.3325, 0.4987, 0.0544], ["Ga", 0.5017, 0.8349, 0.0547], ["Ga", 0.5, 0.3329, 0.0535], ["Ga", 0.6666, 0.6667, 0.0539], ["Ga", 0.8325, 0.9989, 0.0545], ["Ga", 0.6668, 0.1667, 0.0545], ["Ga", 0.8332, 0.4996, 0.0543], ["Ga", 0.9991, 0.8327, 0.0546], ["Ga", 0.0002, 0.3331, 0.0541], ["N", 0.0, 0.5, 0.0681], ["N", 0.1667, 0.8333, 0.0681], ["N", 0.0, 0.0, 0.0681], ["N", 0.1667, 0.3333, 0.0681], ["N", 0.3333, 0.6667, 0.0681], ["N", 0.3333, 0.1667, 0.0681], ["N", 0.5, 0.5, 0.0681], ["N", 0.6667, 0.8333, 0.0681], ["N", 0.5, 0.0, 0.0681], ["N", 0.6667, 0.3333, 0.0681], ["N", 0.8333, 0.6667, 0.0681], ["N", 0.8333, 0.1667, 0.0681], ["Ga", 0.0, 0.5, 0.1093], ["Ga", 0.1667, 0.8333, 0.1093], ["Ga", 0.0, 0.0, 0.1093], ["Ga", 0.1667, 0.3333, 0.1093], ["Ga", 0.3333, 0.6667, 0.1093], ["Ga", 0.3333, 0.1667, 0.1093], ["Ga", 0.5, 0.5, 0.1093], ["Ga", 0.6667, 0.8333, 0.1093], ["Ga", 0.5, 0.0, 0.1093], ["Ga", 0.6667, 0.3333, 0.1093], ["Ga", 0.8333, 0.6667, 0.1093], ["Ga", 0.8333, 0.1667, 0.1093], ["N", 0.1667, 0.6667, 0.1228], ["N", 0.3333, 1.0, 0.1228], ["N", 0.1667, 0.1667, 0.1228], ["N", 0.3333, 0.5, 0.1228], ["N", 0.5, 0.8333, 0.1228], ["N", 0.5, 0.3333, 0.1228], ["N", 0.6667, 0.6667, 0.1228], ["N", 0.8333, 1.0, 0.1228], ["N", 0.6667, 0.1667, 0.1228], ["N", 0.8333, 0.5, 0.1228], ["N", 0.0, 0.8333, 0.1228], ["N", 1.0, 0.3333, 0.1228], ["Ga", 0.1667, 0.6667, 0.164], ["Ga", 0.3333, 1.0, 0.164], ["Ga", 0.1667, 0.1667, 0.164], ["Ga", 0.3333, 0.5, 0.164], ["Ga", 0.5, 0.8333, 0.164], ["Ga", 0.5, 0.3333, 0.164], ["Ga", 0.6667, 0.6667, 0.164], ["Ga", 0.8333, 1.0, 0.164], ["Ga", 0.6667, 0.1667, 0.164], ["Ga", 0.8333, 0.5, 0.164], ["Ga", 0.0, 0.8333, 0.164], ["Ga", 1.0, 0.3333, 0.164], ["N", 0.0, 0.5, 0.1775], ["N", 0.1667, 0.8333, 0.1775], ["N", 0.0, 0.0, 0.1775], ["N", 0.1667, 0.3333, 0.1775], ["N", 0.3333, 0.6667, 0.1775], ["N", 0.3333, 0.1667, 0.1775], ["N", 0.5, 0.5, 0.1775], ["N", 0.6667, 0.8333, 0.1775], ["N", 0.5, 0.0, 0.1775], ["N", 0.6667, 0.3333, 0.1775], ["N", 0.8333, 0.6667, 0.1775], ["N", 0.8333, 0.1667, 0.1775], ["Ga", 0.0, 0.5, 0.2187], ["Ga", 0.1667, 0.8333, 0.2187], ["Ga", 0.0, 0.0, 0.2187], ["Ga", 0.1667, 0.3333, 0.2187], ["Ga", 0.3333, 0.6667, 0.2187], ["Ga", 0.3333, 0.1667, 0.2187], ["Ga", 0.5, 0.5, 0.2187], ["Ga", 0.6667, 0.8333, 0.2187], ["Ga", 0.5, 0.0, 0.2187], ["Ga", 0.6667, 0.3333, 0.2187], ["Ga", 0.8333, 0.6667, 0.2187], ["Ga", 0.8333, 0.1667, 0.2187], ["N", 0.1667, 0.6667, 0.2321], ["N", 0.3333, 1.0, 0.2321], ["N", 0.1667, 0.1667, 0.2321], ["N", 0.3333, 0.5, 0.2321], ["N", 0.5, 0.8333, 0.2321], ["N", 0.5, 0.3333, 0.2321], ["N", 0.6667, 0.6667, 0.2321], ["N", 0.8333, 1.0, 0.2321], ["N", 0.6667, 0.1667, 0.2321], ["N", 0.8333, 0.5, 0.2321], ["N", 0.0, 0.8333, 0.2321], ["N", 1.0, 0.3333, 0.2321], ["H", 0.3333, 1.0, 0.2536], ["H", 0.1667, 0.1667, 0.2536], ["H", 0.3333, 0.5, 0.2536], ["H", 0.5, 0.8333, 0.2536], ["H", 0.6667, 0.6667, 0.2536], ["H", 0.6667, 0.1667, 0.2536], ["H", 0.8333, 0.5, 0.2536], ["H", 0.0, 0.8333, 0.2536], ["H", 1.0, 0.3333, 0.2536], ["O", 0.9489, 0.7052, 0.7374], ["Ti", 0.3157, 0.451, 0.7304], ["O", 0.5442, 0.6499, 0.9057], ["Ti", 0.6954, 0.6463, 0.8955], ["O", 0.3218, 0.121, 0.9612], ["O", 0.9873, 0.4944, 0.7085], ["O", 0.8242, 0.8099, 0.9134], ["O", 0.3531, 0.3092, 0.7253], ["O", 0.1444, 0.8226, 0.9624], ["O", 0.7938, 0.4949, 0.6776], ["Ti", 0.5137, 0.3269, 0.7141], ["O", 0.4776, 0.503, 0.961], ["O", 0.5238, 0.7606, 0.7669], ["O", 0.6941, 0.185, 0.6714], ["O", 0.359, 0.6204, 0.866], ["O", 0.3181, 0.6734, 0.6298], ["Ti", 0.8278, 0.3459, 0.795], ["O", 0.7038, 0.3806, 0.6296], ["O", 0.6888, 0.8732, 0.6297], ["O", 0.1804, 0.8518, 0.6292], ["O", 0.4553, 0.1285, 0.7196], ["Sn", 0.849, 0.3693, 0.6551], ["Ti", 0.8376, 0.9939, 0.9359], ["O", 0.6969, 0.0126, 0.9144], ["Sn", 0.4655, 0.6528, 0.9427], ["O", 0.3448, 0.7085, 0.9649], ["Ti", 0.6728, 0.0828, 0.8815], ["Sn", 0.6215, 0.9353, 0.7911], ["Ti", 0.6793, 0.1522, 0.9409], ["Sn", 0.8483, 0.4841, 0.935], ["O", 0.9851, 0.8723, 0.6808], ["O", 0.6848, 0.3192, 0.724], ["Sn", 0.4172, 0.7844, 0.841], ["O", 0.8131, 0.1231, 0.9615], ["Sn", 0.0122, 0.3978, 0.7401], ["O", 0.1772, 0.3572, 0.8264], ["Sn", 0.8332, 0.5216, 0.7222], ["O", 0.4622, 0.9429, 0.812], ["O", 0.8341, 0.0228, 0.6722], ["O", 0.0045, 0.6596, 0.9164], ["O", 0.6795, 0.3603, 0.8032], ["O", 0.0057, 0.3297, 0.6694], ["Ti", 0.6686, 0.524, 0.654], ["Ti", 0.0032, 0.3024, 0.8476], ["O", 0.8364, 0.1566, 0.8591], ["O", 0.4333, 0.3947, 0.8746], ["O", 0.6448, 0.0101, 0.7452], ["O", 0.8935, 0.3404, 0.9185], ["Sn", 0.6431, 0.1296, 0.7117], ["O", 0.5042, 0.4788, 0.6295], ["O", 0.1454, 0.3161, 0.9601], ["O", 0.5036, 0.3632, 0.6764], ["O", 0.0163, 0.498, 0.6311], ["O", 0.8351, 0.6384, 0.9599], ["Sn", 0.4785, 0.8141, 0.7282], ["Sn", 0.9801, 0.813, 0.9382], ["O", 0.8061, 0.1745, 0.6274], ["Sn", 0.331, 0.3372, 0.653], ["O", 0.6011, 0.8051, 0.8247], ["O", 0.2041, 0.5022, 0.7577], ["O", 0.2404, 0.5492, 0.9218], ["Sn", 0.2951, 0.5068, 0.7953], ["Ti", 0.3257, 0.0141, 0.7474], ["O", 0.5394, 0.929, 0.6918], ["O", 0.3968, 0.1149, 0.7802], ["O", 0.7552, 0.7981, 0.7346], ["Sn", 0.5273, 0.1579, 0.8116], ["O", 0.6449, 0.8209, 0.9589], ["Ti", 0.1898, 0.5157, 0.6566], ["O", 0.3005, 0.468, 0.6773], ["Sn", 0.3296, 0.8399, 0.6545], ["Sn", 0.1604, 0.999, 0.6551], ["O", 0.694, 0.4782, 0.9056], ["Sn", 0.1882, 0.6898, 0.9376], ["Ti", 0.6268, 0.6498, 0.8236], ["O", 0.2851, 0.6637, 0.8117], ["O", 0.9474, 0.399, 0.8262], ["O", 0.4612, 0.6302, 0.7202], ["O", 0.8122, 0.9748, 0.7814], ["O", 0.6358, 0.5097, 0.7307], ["O", 0.9754, 0.1316, 0.9182], ["O", 0.6995, 0.1452, 0.7986], ["O", 0.532, 0.0425, 0.9608], ["O", 0.1565, 0.9817, 0.7403], ["O", 0.5311, 0.2097, 0.8514], ["Ti", 0.6903, 0.0321, 0.6503], ["O", 0.685, 0.6699, 0.6736], ["O", 0.6883, 0.6529, 0.7883], ["Ti", 0.0061, 0.1898, 0.6911], ["O", 0.1237, 0.3586, 0.8786], ["O", 0.6333, 0.198, 0.903], ["O", 0.2952, 0.9709, 0.677], ["O", 0.9984, 0.975, 0.6292], ["O", 0.1254, 0.9682, 0.9165], ["O", 0.9425, 0.2488, 0.7704], ["Ti", 0.619, 0.6493, 0.7527], ["Ti", 0.5265, 0.2932, 0.8849], ["O", 0.3881, 0.1701, 0.9036], ["O", 0.2331, 0.6681, 0.6781], ["O", 0.7082, 0.3235, 0.9599], ["O", 0.8541, 0.198, 0.7175], ["O", 0.5078, 0.9751, 0.6316], ["O", 0.4419, 0.515, 0.8245], ["O", 0.8917, 0.4559, 0.7631], ["O", 0.8083, 0.6754, 0.629], ["O", 0.5196, 0.9387, 0.8676], ["O", 0.1535, 0.1693, 0.674], ["Sn", 0.9651, 0.8752, 0.7236], ["O", 0.941, 0.945, 0.9626], ["Ti", 0.8586, 0.0824, 0.7509], ["Ti", 0.3149, 0.4456, 0.8599], ["Ti", 0.2957, 0.022, 0.9293], ["O", 0.7118, 0.6563, 0.8566], ["O", 0.972, 0.0591, 0.725], ["O", 0.3084, 0.1675, 0.6304], ["O", 0.4115, 0.4802, 0.7658], ["Sn", 0.8268, 0.8432, 0.6537], ["O", 0.2031, 0.376, 0.628], ["Sn", 0.0761, 0.345, 0.9246], ["O", 0.0231, 0.5233, 0.9611], ["O", 0.3189, 0.8707, 0.9197], ["O", 0.3412, 0.8598, 0.7428], ["O", 0.1264, 0.3295, 0.7181]]}, "definitions": "The barrier for holes is the channel's valence edge less the insulator's, and that for electrons is the insulator's conduction edge less the channel's. By our own rule, the glass's valence edge passes over one filled level for every 20 anions, which in oxides usually puts it 0.2 to 0.7 eV under the highest, and with nitrogen can put it further. Its conduction edge passes over up to as many empty levels that are spread over fewer than ten atoms.", "run_times": ["r²SCAN and HSE06 on the channel's crystal (4 atoms): 11 s on 16 vCPUs (Intel Xeon).", "melt, quench and vibrations of the glass with PET-MAD, 6 runs (108 atoms): 1,410 to 3,450 s each on 4 vCPUs (AMD EPYC).", "r²SCAN relaxation of the glass in the DFT code, 6 runs (108 atoms): 297 to 1,171 s each on 16 vCPUs (Intel Xeon).", "levels of the glass in the DFT code, once with HSE06 and twice with dielectric-dependent PBE0, 6 runs (108 atoms): 498 to 1,029 s each on 16 vCPUs (Intel Xeon).", "melt and quench of the insulator on the channel with PET-MAD, 10 runs (291 atoms): 561 to 1,327 s each on 16 vCPUs (AMD EPYC, Intel Xeon).", "r²SCAN relaxation of the stack in the DFT code, 10 runs (381 atoms): 349 to 1,211 s each on 16 vCPUs (Intel Xeon)."]}